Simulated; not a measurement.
{"formula": "BaCu2Ge", "space_group": "Pmmn", "property": "optical response and colour of a metal", "method": {"name": "r²SCAN", "program": "dft", "known_error": "In our tests on 21 metals, its reflectance near 633 nm missed the measured one by 4 percentage points in the median, but by 19 to 28 in copper, TiN and AuAl₂, and in an earlier test by 38 in VN."}, "notes": ["The spectrum is that of independent particles, without local fields or spin–orbit coupling. The free electrons' damping isn't calculated, but taken as 0.1 eV. The transitions between bands are smeared by 0.1 eV, and their lifetimes, which would smooth peaks and dips, are left out.", "A reflectance is a flat surface's at normal incidence, and the colour is that of its mirror reflection in daylight. They and ε are means over polarisations. The film is free-standing and has that mean ε, and the sunlight is AM1.5G. The sphere is far smaller than the wavelength, and a value for a range is a mean over photon energy.", "r²SCAN puts the filled d bands of Cu too high, so any transitions from them begin too low, in a true metal by some tenths of an eV.", "The lowest plasmon is taken as the first energy at which ε₁ rises through zero with an ε₂ under 2, or under 5 if that zero is sharp. The strongest peak of energy loss can lie far higher. Over 8 eV ε₁ often grazes zero, so the plasmon can be many eV wide, and another zero could have counted. Its energy hasn't been tested against measurement."], "structure": {"origin_choice": 2, "cell": {"a": 4.26, "b": 6.664, "c": 6.137}, "sites": [["Ba", "2a", 0.25, 0.25, 0.1061], ["Cu", "4e", 0.25, 0.0599, 0.5732], ["Ge", "2b", 0.25, 0.75, 0.3329]], "relaxed_in": "r²SCAN", "starting_structure": "a calculated one from the Alexandria database"}, "values": {"unscreened_plasma_energy_of_free_electrons_eV": 3.08, "least_unscreened_plasma_energy_over_polarisations_eV": 1.65, "polarisation_of_plasmon_and_onset": "along a", "lowest_plasmon_eV": 10.93, "interband_onset_eV": null, "reflectance_percent": {"450 nm": 43, "550 nm": 51, "633 nm": 55, "650 nm": 54}, "permittivity_at_633_nm": {"ε1": 0.09, "ε2": 18}, "interband_ε2": {"0.5 eV": 13, "0.75 eV": 23, "1 eV": 21, "1.25 eV": 20, "1.5 eV": 17, "2 eV": 17, "3 eV": 9.8, "5 eV": 6.1}, "colour_CIELAB": {"L*": 76, "a*": 2, "b*": 9, "C*": 9}, "sunlight_absorbed_by_an_opaque_piece_percent": 50, "daylight_through_a_10_nm_film_percent": 33, "width_of_hyperbolic_range_eV": 0.13, "absorption_of_a_small_sphere_in_water_um2_per_um3": {"400 to 700 nm": 20, "700 to 1350 nm": 5.1}, "mean_interband_ε2_from_800_to_2500_nm": 20}, "ground_state": {"method": "r²SCAN", "program": "dft", "energy_above_hull_meV_per_atom": 60, "magnetic_order": "none"}, "notes_on_the_results": {"notes": ["The free electrons' plasma energy is 3.08 eV (4.1 along a, 3.0 along b and 1.7 along c). The plasmon is given for light polarised along a, where the crystal conducts best. That polarisation's ε₁ first rises through zero at 2.41 eV, but with an ε₂ of 9.0 that is too damped to count as a plasmon. The lowest zero that is sharp, or has little loss, is the plasmon at 10.93 eV.", "Up to 8 eV, the mean ε₂ of the transitions between bands has a local peak of 23 at 0.8 eV. For light polarised along a, the ε₂ of the transitions between bands is already over 1 at 0.3 eV, the lowest energy that is looked at, so no onset is given. A clear window, in which it stays under 1 just above the plasmon, is looked for only where the plasmon lies under 5 eV.", "At 633 nm, by axis, ε is −3.8 + 13i along a, −8.2 + 21i along b and 12 + 19i along c. Depending on the polarisation, it reflects 54% along a, 63% along b and 48% along c, a contrast of 15 points.", "The absorption of a small sphere of it in water has no strong, clear peak between 0.5 and 5 eV, but rises to 82 μm² per μm³ by 5 eV. The sphere's plasmon needs ε₁ near −3.5 and a small ε₂.", "From 0.44 eV to 0.57 eV the crystal is hyperbolic: ε₁ is negative for one polarisation and positive for another, and in both larger in size than ε₂. The loss matters least at 0.51 eV, where ε is −44 + 25i along a, 0.53 + 28i along b and 11 + 6.2i along c. Its lower end is set by the positive ε₁, and just beyond it ε is 5.7 + 6.7i along c. Its upper end is set by the negative ε₁, and just beyond it ε is −23 + 24i along a."]}, "run_times": {"this_property": ["r²SCAN single point with independent-particle optics (8 atoms, 350 k-points, 175-point k-mesh for the optics, 123 bands, k·p interpolation between the k-points): 1.7 min on 4 vCPUs (AMD EPYC)."]}}